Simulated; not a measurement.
{"formula": "BiIn2GaS6", "space_group": "P2_1/m", "property": "point defect", "of": {"defect": "Ga vacancy"}, "method": {"name": "HSE06 supercell at one k-point, with the atoms held where r²SCAN+rVV10 left them after a search in PBEsol, and corrected for its size", "program": "VASP 6.6.1, with our DFT code for the band gap and the permittivities, and pydefect 0.10.1 for the correction", "known_error": "This sort of defect wasn't checked systematically, but donors' levels deeper than 0.1 eV were 0.3 eV from measured ones on average, and anion vacancies' 0.5 eV."}, "notes": ["Charges from +3 to −3 were calculated, in a supercell of 60 atoms whose images lie 11.2 Å apart. There, at one mean-value k-point, away from Γ, VASP relaxed 46 defect structures with PBEsol, and then, with r²SCAN+rVV10, the best at each charge that the defect held. A relaxation stops, often at its first step in the second functional, once it is predicted to gain under 4 meV more in the first or 8 meV in the second, and that gain is counted. One that runs out of steps may have up to 50 meV left. The size correction (after Kumagai and Oba) uses a static permittivity of 13 to 25 by axis.", "At a charge of −1 or above, the vacancy's holes can bond the anions around it in many ways. So further starting structures brought those anions together, or moved one towards the empty site. The most promising new structures, if any, were also relaxed in r²SCAN+rVV10, and count where it finds them clearly lower. A still lower one isn't ruled out.", "Only the nearest neighbours are listed, so longer bonds may be left out.", "In such a compound of Bi, HSE06's gap may be too wide as well as too narrow, and the levels' depths err with it.", "The remaining notes are on the crystal's structure and ground state.", "Without spin–orbit coupling, the gap in r²SCAN+rVV10 of a compound of Pb, Bi or Po can be far wider than the real one, as it is in PbTe and Bi₂Te₃.", "With spin–orbit coupling a gap in r²SCAN+rVV10 is usually too narrow, so it needn't be nearer the real one than the gap without."], "caution": "Some of these results are doubtful; see the notes after them.", "structure": {"cell": {"a": 11.186, "b": 3.8, "c": 12.283, "beta": 116.81}, "sites": [["Bi", "2e", 0.0936, 0.25, 0.388], ["In", "2e", 0.2401, 0.25, 0.7764], ["In", "2e", 0.4498, 0.25, 0.3563], ["Ga", "2e", 0.6666, 0.25, 0.9058], ["S", "2e", 0.0109, 0.25, 0.7803], ["S", "2e", 0.2381, 0.25, 0.1309], ["S", "2e", 0.4584, 0.25, 0.7336], ["S", "2e", 0.6418, 0.25, 0.0769], ["S", "2e", 0.656, 0.25, 0.5688], ["S", "2e", 0.8593, 0.25, 0.396]], "relaxed_in": "r²SCAN+rVV10", "starting_structure": "a calculated one from the Materials Project"}, "values": {"host_band_gap_eV": 2.72, "stable_charges": [3, 1, -1, -3], "further_charges_may_be_stable": true, "transition_levels": [{"charges": "+3/+1", "above_valence_band_eV": 1.02, "below_conduction_band_eV": 1.7}, {"charges": "+1/-1", "above_valence_band_eV": 1.49, "below_conduction_band_eV": 1.23}, {"charges": "-1/-3", "above_valence_band_eV": 1.66, "below_conduction_band_eV": 1.06}]}, "ground_state": {"method": "r²SCAN+rVV10", "program": "our DFT code", "energy_above_hull_meV_per_atom": 0, "magnetic_order": "none"}, "notes_on_the_results": {"notes": ["VASP then ran HSE06 on seven of the defect's structures and on the perfect cell, with the atoms held. Those are the states that were stable in r²SCAN or might become so, and the hybrid hasn't tested any other charge. The valence-band top is the perfect cell's highest level, moved by r²SCAN's step from its k-point to the true top, and the gap of 2.7 eV is HSE06's by our DFT code. These values leave out spin–orbit coupling, which narrows the ground state's gap by 0.31 eV.", "As the Fermi level rises through the gap, the defect's charge goes from +3 to +1, then −1, then −3. (+3/+1) lies 1.02 eV above the valence-band top and 1.70 eV below the conduction-band bottom. It takes more than one electron at once (negative U), and there the charge +2 lies 0.44 eV higher. (+1/−1) lies 1.49 eV above the valence-band top and 1.23 eV below the conduction-band bottom. It takes more than one electron at once (negative U), and there the charge 0 lies 0.46 eV higher. (−1/−3) lies 1.66 eV above the valence-band top and 1.06 eV below the conduction-band bottom. It takes more than one electron at once (negative U), and there the charge −2 lies 0.37 eV higher.", "Counting from the valence-band top, the study from r²SCAN+rVV10's energies, in the same gap, has (+3/+1) at 0.89 eV; (+1/−1) at 1.35 eV; (−1/−3) at 1.58 eV.", "At a charge of −3, its 4 nearest S (at first 2.24 to 2.34 Å away) move by up to 0.6 Å outwards and 0.2 Å inwards. At a charge of −1, one S atom nearby moves 1.0 Å towards the site, and then has 1 S at 2.08 Å and 1 Ga at 2.36 Å, while 2 other S atoms move 0.5 to 0.8 Å. At a charge of +1, one S atom nearby moves 2.5 Å, into the empty site, and then has 2 S at 2.06 to 2.09 Å. At a charge of +3, one S atom nearby moves 2.4 Å, into the empty site, and then has 2 S at 2.02 to 2.11 Å, while one other S atom moves 2.3 Å, and 4 atoms have between them formed 3 S–S bonds of 2.02 to 2.11 Å.", "The study in r²SCAN has these doubts, which the hybrid hasn't tested. With the Fermi level at the conduction-band bottom, In on Ga's site and a distant vacancy of In together cost 0.6 eV less, so there this vacancy may turn into such a pair."]}, "run_times": {"this_property": ["Our DFT code, r²SCAN single point, 2 runs (20 atoms): 8 s (24 k-points) and 22 s (84 k-points) on 4 vCPUs (AMD EPYC 9R45).", "Our DFT code, r²SCAN single point with band energies, 5 runs (20 atoms): from 17 s (24 k-points, bands at 45 k-points) to 27 s (24 k-points, bands at 57 k-points) on 4 vCPUs, summing to 1.8 min.", "Our DFT code, HSE06 single point with band energies (20 atoms, 20 k-points, bands at 5 k-points): 2.4 min on 32 vCPUs (AMD EPYC).", "Our DFT code, r²SCAN DFPT Γ-point phonons, permittivity and Born charges with their ground state (20 atoms, 40 k-points, further k-points of its own for the field's response): 2.2 min on 16 vCPUs (Intel Xeon).", "pydefect, finite-size charge corrections, 58 runs: 2 to 4 s each on 4 vCPUs, summing to 2.5 min.", "Its runs, timed or not, include those on the perfect crystal, and the semilocal search for the defect's structures."]}}